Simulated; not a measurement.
{"series": "Capture at the (+3/+2) level of F_N in wurtzite GaN, alone and with a neighbouring defect", "what_changes": "the neighbour", "about": "These values are gathered from the members' own records, and the series may have further members that aren't given here. A pair of members is compared in the methods that have both. The methods disagree on it if two put it in opposite orders, each by more than any stated margin, and it's otherwise too close to tell if one is within that margin. Signs are counted likewise. A percentage is null where the mean size is within the margin. Agreement between methods doesn't show that they're right.", "quantities": [{"quantity": "the level above the valence band, in eV", "methods_and_checks": ["DFT, in supercells of 120 to 224 sites, with the screened hybrid HSE06, r²SCAN with 1/ε∞ of exact exchange (DD-r²SCAN), the middle-range hybrid HISS and plain r²SCAN. Each has its own band edges and its own curves, along the line between the two charges' minima. A small v is a vacancy. HSE06's levels passed their lab check, missing 55 measured ones, mostly in Si, Ge and GaN, by 0.13 eV on average (10% of the gap), while HISS's and r²SCAN's failed it. HSE06's differences within a host missed by 0.14 eV, nearly their own mean size, its only three in oxides were about 0.4 eV too shallow, and no gate oxide or silicon nitride was checked."], "members": [{"member": "F_N–O_N", "note": "+2 is never the stable charge. Its own record has further notes.", "HSE06": 2.23, "DD-r²SCAN": 2.42, "HISS": 2.7, "r²SCAN": 1.61}, {"member": "F_N–S_N", "note": "+2 is never the stable charge. Its own record has further notes.", "HSE06": 2.1, "DD-r²SCAN": 2.3, "HISS": 2.57, "r²SCAN": 1.49}, {"member": "F_N–Ge_Ga", "note": "+2 is never the stable charge. Its own record has further notes.", "HSE06": 1.53, "DD-r²SCAN": 1.65, "HISS": 1.94, "r²SCAN": 0.87}, {"member": "F_N–Sn_Ga", "note": "+2 is never the stable charge. Its own record has further notes.", "DD-r²SCAN": 1.49, "HISS": 1.75, "r²SCAN": 0.71}]}, {"quantity": "the mean of the two charges' relaxation energies, in eV", "methods_and_checks": ["DFT, in supercells of 120 to 224 sites, with the screened hybrid HSE06, r²SCAN with 1/ε∞ of exact exchange (DD-r²SCAN), the middle-range hybrid HISS and plain r²SCAN. Each has its own band edges and its own curves, along the line between the two charges' minima. A small v is a vacancy. These missed their lab check: 20 in HSE06, mostly in GaN, were too large by 0.17 eV on average (53% of their mean), as an offset and not a factor, though changes within a host were good to 28%."], "members": [{"member": "F_N–O_N", "note": "+2 is never the stable charge. Its own record has further notes. HSE06's, DD-r²SCAN's, HISS's and r²SCAN's rest on an extended curve.", "HISS": 1.39}, {"member": "F_N–S_N", "note": "+2 is never the stable charge. Its own record has further notes. HSE06's, DD-r²SCAN's, HISS's and r²SCAN's rest on an extended curve."}, {"member": "F_N–Ge_Ga", "note": "+2 is never the stable charge. Its own record has further notes. HSE06's, DD-r²SCAN's, HISS's and r²SCAN's rest on an extended curve.", "HSE06": 1.55, "DD-r²SCAN": 1.69, "HISS": 1.82, "r²SCAN": 1.42}, {"member": "F_N–Sn_Ga", "note": "+2 is never the stable charge. Its own record has further notes. r²SCAN's rests on an extended curve.", "HSE06": 1.25, "HISS": 1.44}]}, {"quantity": "the classical barrier to capturing an electron, in eV, where the level is in the gap and the curves give one under 2.5", "methods_and_checks": ["DFT, in supercells of 120 to 224 sites, with the screened hybrid HSE06, r²SCAN with 1/ε∞ of exact exchange (DD-r²SCAN), the middle-range hybrid HISS and plain r²SCAN. Each has its own band edges and its own curves, along the line between the two charges' minima. A small v is a vacancy. These missed their lab check: half of 16 in HSE06 were 0.12 to 2.3 eV where the measured activation energy is under 0.09, so a high one doesn't show that the real capture is slow."], "members": [{"member": "F_N–O_N", "note": "+2 is never the stable charge. Its own record has further notes. HSE06's, DD-r²SCAN's, HISS's and r²SCAN's rest on an extended curve.", "HSE06": 0.0, "DD-r²SCAN": 0.0, "HISS": 0.01, "r²SCAN": 0.02}, {"member": "F_N–S_N", "note": "+2 is never the stable charge. Its own record has further notes. HSE06's, DD-r²SCAN's, HISS's and r²SCAN's rest on an extended curve.", "HSE06": 0.0, "DD-r²SCAN": 0.0, "HISS": 0.0, "r²SCAN": 0.04}, {"member": "F_N–Ge_Ga", "note": "+2 is never the stable charge. Its own record has further notes. HSE06's, DD-r²SCAN's, HISS's and r²SCAN's rest on an extended curve.", "HSE06": 0.0, "DD-r²SCAN": 0.0, "HISS": 0.0, "r²SCAN": 0.0}, {"member": "F_N–Sn_Ga", "note": "+2 is never the stable charge. Its own record has further notes. HSE06's and r²SCAN's rest on an extended curve.", "r²SCAN": 0.07}]}, {"quantity": "the classical barrier to capturing a hole, in eV, where the level is in the gap and the curves give one under 2.5", "methods_and_checks": ["DFT, in supercells of 120 to 224 sites, with the screened hybrid HSE06, r²SCAN with 1/ε∞ of exact exchange (DD-r²SCAN), the middle-range hybrid HISS and plain r²SCAN. Each has its own band edges and its own curves, along the line between the two charges' minima. A small v is a vacancy. These missed their lab check: half of 16 in HSE06 were 0.12 to 2.3 eV where the measured activation energy is under 0.09, so a high one doesn't show that the real capture is slow."], "members": [{"member": "F_N–O_N", "note": "+2 is never the stable charge. Its own record has further notes.", "r²SCAN": 0.02}, {"member": "F_N–S_N", "note": "+2 is never the stable charge. Its own record has further notes.", "r²SCAN": 0.0}, {"member": "F_N–Ge_Ga", "note": "+2 is never the stable charge. Its own record has further notes.", "HSE06": 0.0, "DD-r²SCAN": 0.01, "HISS": 0.04, "r²SCAN": 0.05}, {"member": "F_N–Sn_Ga", "note": "+2 is never the stable charge. Its own record has further notes.", "HSE06": 0.0, "DD-r²SCAN": 0.01, "HISS": 0.03, "r²SCAN": 0.05}]}]}